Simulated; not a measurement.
{"formula": "Y2AuZn3", "space_group": "Fmmm", "property": "optical response and colour of a metal", "method": {"name": "r²SCAN", "program": "dft", "known_error": "In our tests on 21 metals, its reflectance near 633 nm missed the measured one by 4 percentage points in the median, but by 19 to 28 in copper, TiN and AuAl₂, and in an earlier test by 38 in VN."}, "notes": ["The spectrum is that of independent particles, without local fields or spin–orbit coupling. The free electrons' damping isn't calculated, but taken as 0.1 eV. The transitions between bands are smeared by 0.1 eV, and their lifetimes, which would smooth peaks and dips, are left out.", "A reflectance is a flat surface's at normal incidence, and the colour is that of its mirror reflection in daylight. They and ε are means over polarisations. The film is free-standing and has that mean ε, and the sunlight is AM1.5G. The sphere is far smaller than the wavelength, and a value for a range is a mean over photon energy. The dip is the lowest clear local minimum from 390 to 750 nm, and its place is only rough.", "The lowest plasmon is taken as the first energy at which ε₁ rises through zero with an ε₂ under 2, or under 5 if that zero is sharp. The strongest peak of energy loss can lie far higher. Over 8 eV ε₁ often grazes zero, so the plasmon can be many eV wide, and another zero could have counted. Its energy hasn't been tested against measurement."], "values": {"unscreened_plasma_energy_of_free_electrons_eV": 4.65, "least_unscreened_plasma_energy_over_polarisations_eV": 4.3, "polarisation_of_plasmon_and_onset": "along a", "lowest_plasmon_eV": 12.9, "interband_onset_eV": null, "reflectance_percent": {"450 nm": 37, "550 nm": 61, "633 nm": 66, "650 nm": 66}, "permittivity_at_633_nm": {"ε1": -8.4, "ε2": 11}, "dip_in_reflectance": {"wavelength_nm": 420, "reflectance_percent": 30}, "interband_ε2": {"0.5 eV": 66, "0.75 eV": 51, "1 eV": 32, "1.25 eV": 18, "1.5 eV": 16, "2 eV": 10, "3 eV": 5.5, "5 eV": 7.9}, "plasmonic_quality_−ε1/ε2_at_633_nm": 0.78, "colour_CIELAB": {"L*": 82, "a*": -3, "b*": 23, "C*": 23}, "sunlight_absorbed_by_an_opaque_piece_percent": 35, "daylight_through_a_10_nm_film_percent": 43, "width_of_hyperbolic_range_eV": 0.0, "absorption_of_a_small_sphere_in_water_um2_per_um3": {"400 to 700 nm": 31, "700 to 1350 nm": 5.5}, "mean_interband_ε2_from_800_to_2500_nm": 34}, "structure": {"cell": {"a": 7.027, "b": 8.916, "c": 15.504}, "sites": [["Y", "8f", 0.25, 0.25, 0.25], ["Y", "8g", 0.2451, 0, 0], ["Au", "8i", 0, 0, 0.1671], ["Zn", "8i", 0, 0, 0.3368], ["Zn", "16m", 0, 0.2454, 0.4184]], "relaxed_in": "r²SCAN", "starting_structure": "a calculated one from the Alexandria database"}, "ground_state": {"method": "r²SCAN", "program": "dft", "energy_above_hull_meV_per_atom": 13, "magnetic_order": "none"}, "notes_on_the_results": {"notes": ["The free electrons' plasma energy is 4.65 eV (5.2 along a, 4.5 along b and 4.3 along c). The plasmon is given for light polarised along a, where the crystal conducts best. That polarisation's ε₁ first rises through zero at 4.00 eV, but with an ε₂ of 5.5 that is too damped to count as a plasmon. The lowest zero that is sharp, or has little loss, is the plasmon at 12.90 eV.", "Up to 8 eV, the mean ε₂ of the transitions between bands has a local peak of 9.8 at 4.4 eV. For light polarised along a, the ε₂ of the transitions between bands is already over 1 at 0.3 eV, the lowest energy that is looked at, so no onset is given. A clear window, in which it stays under 1 just above the plasmon, is looked for only where the plasmon lies under 5 eV.", "At 633 nm, by axis, ε is −5.6 + 15i along a, −10 + 8.6i along b and −9.5 + 8.6i along c. Depending on the polarisation, it reflects 58% along a, 70% along b and 69% along c, a contrast of 13 points by the unrounded values.", "Between 0.5 and 5 eV, a small sphere of it in water absorbs with its most prominent peak at 2.52 eV, where its cross-section for each volume is 46 μm² per μm³ and ε is −2.4 + 4.6i for the polarisation that absorbs most. By 5 eV that cross-section has risen further, to 62. The sphere's plasmon needs ε₁ near −3.5 and a small ε₂.", "From 2.75 eV to 4.00 eV, ε₁ is negative for one polarisation and positive for another, and that is the widest of several such stretches. But to count as hyperbolic it has to be larger in size than ε₂ in both, and no such range is 0.05 eV wide. Within that stretch it comes nearest at 2.90 eV, where ε is −2.7 + 7.5i along a, 1.5 + 4.0i along b and 1.5 + 4.3i along c."]}, "run_times": {"this_property": ["r²SCAN single point with independent-particle optics (12 atoms, 252 k-points, 169 bands, k·p interpolation between the k-points): 3.2 min on 4 vCPUs (AMD EPYC)."]}}